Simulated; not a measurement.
{"formula": "Sn3GeO5", "space_group": "P2_1", "property": "Seebeck coefficient against doping and temperature", "of": {"carriers": "holes"}, "method": {"name": "Boltzmann equation at a constant relaxation time, on r²SCAN's bands with spin–orbit coupling", "program": "The DFT code and BoltzTraP2 26.3.1", "known_error": "In our only tests with gaps over 1 eV in r²SCAN, on three oxides and TiCoSb, whose gaps reach 2.2 eV, it fell short of all 14 measured coefficients, typically by a third. Our checks add no k-points between the lines that a note describes, so a value can occasionally be off by several times what they show, above all where many bands cross near an edge, as in a supercell."}, "notes": ["Each mass is that of one parabolic band with as many holes and the same conductivity or Seebeck coefficient.", "The values without an axis are for grains of all orientations side by side. In so low a symmetry the axes are the conductivity's principal ones, which are found anew at each doping and temperature.", "While one sign of carrier conducts, the coefficient depends on how the relaxation time changes with energy, and not on its length. The second set of values has scattering in proportion to the density of states, which in doped crystals missed measurements by more, nearly always falling short, and sometimes had the wrong sign.", "Doping only moves the Fermi level in the static crystal's bands, which is crude at 10²¹ per cm³. Phonon drag and polarons are left out, and whether the crystal can be so doped or so heated isn't calculated.", "The remaining notes are on the crystal's structure and ground state.", "The gap in r²SCAN is typically 20 to 30% too narrow, by our tests."], "structure": {"cell": {"a": 5.392, "b": 10.031, "c": 5.498, "beta": 93.49}, "sites": [["Sn", "2a", 0.0002, 0, 0.0042], ["Sn", "2a", 0.0592, 0.7475, 0.5074], ["Sn", "2a", 0.4724, 0.2474, 0.0554], ["Ge", "2a", 0.4535, 0.0237, 0.5594], ["O", "2a", 0.1711, 0.6674, 0.8574], ["O", "2a", 0.2388, 0.5762, 0.3614], ["O", "2a", 0.2818, 0.0888, 0.799], ["O", "2a", 0.3212, 0.094, 0.2869], ["O", "2a", 0.4235, 0.8492, 0.5583]], "relaxed_in": "r²SCAN", "starting_structure": "a calculated one from the Open Quantum Materials Database"}, "values": {"net_doping_per_cm3": [1e+18, 1e+19, 1e+20, 1e+21], "seebeck_coefficient_microvolt_per_K": {"300 K": [478, 283, 115, 40], "600 K": [578, 381, 197, 75], "900 K": [643, 446, 256, 105]}, "seebeck_coefficient_with_scattering_by_density_of_states_microvolt_per_K": {"300 K": [428, 234, 73, 5], "600 K": [514, 317, 132, 12], "900 K": [567, 369, 178, 30]}, "seebeck_coefficient_by_axis_microvolt_per_K": {"best conducting": {"300 K": [478, 283, 116, 36], "600 K": [579, 382, 198, 67], "900 K": [640, 443, 252, null]}, "second": {"300 K": [480, 285, 118, null], "600 K": [586, 390, 207, null], "900 K": [658, 461, 271, null]}, "third": {"300 K": [474, 278, 107, 29], "600 K": [561, 364, 176, 65], "900 K": [621, 423, 232, 92]}}, "conductivity_over_relaxation_time_1e18_per_ohm_m_s": {"300 K": [0.031, 0.31, 3.0, 23], "600 K": [0.029, 0.29, 2.7, 21], "900 K": [0.025, 0.25, 2.5, 19]}, "conductivity_over_relaxation_time_by_axis_1e18_per_ohm_m_s": {"best conducting": {"300 K": [0.041, 0.41, 3.9, 31], "600 K": [0.038, 0.37, 3.6, 28], "900 K": [0.033, 0.33, 3.2, 25]}, "second": {"300 K": [0.032, 0.32, 3.1, 28], "600 K": [0.03, 0.3, 2.9, 26], "900 K": [0.028, 0.28, 2.8, 24]}, "third": {"300 K": [0.021, 0.21, 2.0, 8.8], "600 K": [0.018, 0.18, 1.7, 8.9], "900 K": [0.015, 0.15, 1.4, 8.5]}}, "undoped_seebeck_coefficient_microvolt_per_K": {"900 K": -64}, "undoped_seebeck_coefficient_with_scattering_by_density_of_states_microvolt_per_K": {"900 K": 321}, "undoped_seebeck_coefficient_by_axis_microvolt_per_K": {"best conducting": {"900 K": -95}, "second": {"900 K": -454}, "third": {"900 K": 466}}, "undoped_conductivity_over_relaxation_time_1e18_per_ohm_m_s": {"900 K": 6.2e-05}, "undoped_conductivity_over_relaxation_time_by_axis_1e18_per_ohm_m_s": {"best conducting": {"900 K": 7.8e-05}, "second": {"900 K": 5.9e-05}, "third": {"900 K": 4.8e-05}}, "undoped_carriers_of_each_sign_per_cm3": {"900 K": 1200000000000000.0}, "fermi_level_below_the_valence_band_top_eV": {"300 K": [-0.08, -0.02, 0.08, 0.31], "600 K": [-0.22, -0.09, 0.05, 0.29], "900 K": [-0.38, -0.2, -0.01, 0.26]}, "conductivity_mass_in_electron_masses": {"300 K": [0.9, 0.9, 0.95, 1.2], "600 K": [0.98, 0.99, 1.0, 1.3], "900 K": [1.1, 1.1, 1.1, 1.5]}, "seebeck_mass_in_electron_masses": {"300 K": [0.88, 0.89, 0.92, 1.3], "600 K": [0.96, 0.96, 1.0, 1.3], "900 K": [1.1, 1.1, 1.1, 1.3]}, "highest_power_factor_over_relaxation_time_1e10_W_per_m_K2_s": {"300 K": 4.1, "600 K": 13, "900 K": 23}, "doping_at_that_power_factor_per_cm3": {"300 K": 7e+20, "600 K": 5e+20, "900 K": 6e+20}, "seebeck_coefficient_at_that_power_factor_microvolt_per_K": {"300 K": 51, "600 K": 101, "900 K": 137}, "with_a_coefficient_of_at_least_100_microvolt_per_K": {"highest_power_factor_over_relaxation_time_1e10_W_per_m_K2_s": {"300 K": 3.9}, "doping_at_that_power_factor_per_cm3": {"300 K": 8e+19}, "seebeck_coefficient_at_that_power_factor_microvolt_per_K": {"300 K": 128}}, "gap_of_these_bands_eV": 1.86}, "ground_state": {"method": "r²SCAN", "program": "dft", "energy_above_hull_meV_per_atom": 90, "magnetic_order": "none"}, "notes_on_the_results": {"notes": ["The bands have a gap of 1.86 eV, against a gap of 1.88 eV without spin–orbit coupling.", "Within 0.3 eV of their top, the valence bands have maxima at the zone-boundary point k = (0, 0, 0.5) (one valley). Here k is in the reciprocal axes of the conventional cell. Valleys with a barrier of under 15 meV between them count as one. Where two bands cross, the interpolation can make the crossing look like a valley.", "The sums count the calculated bands' states within 1.2 eV of the band edges, with BoltzTraP2's limit on the Fermi function's argument (fd._FD_XMAX) set to 60. For the second set, our script finds the mean squared velocity at each energy in bins of 0.005 meV, on up to eight randomly shifted k-meshes.", "BoltzTraP2 interpolated the bands from 716 k-points that symmetry leaves distinct, and misses further points near the edges by about 1 meV. The crystal's lattice planes lie up to 10.0 Å apart, so each k-point near a band edge was put on a line of 12 across the zone, at right angles to those planes. As a check, the sums were repeated with lines of half as many, and with a Fourier series that is smoother from one line to the next, each time with other random shifts. That changes the given tables of Seebeck coefficients and conductivities by 4% or less, with a coefficient's size taken as at least 86 μV/K and at most 500. Any that it changes by over 5%, or doesn't give, is null, as is an axis's coefficient wherever its conductivity is. So is any mass or power factor that rests on one, or itself changes by over 10%, or whose best doping isn't settled.", "The undoped values hang on the gap, and the coefficient above all on the assumption that electrons and holes have the same relaxation time. At 900 K the two sets disagree even in its sign, so the bands alone don't settle it. At 900 K they hold only for a perfect crystal, since a real one's defects can outnumber so few carriers. At 300 and 600 K so few carriers cross the gap that they aren't given.", "The highest power factor is sought among the dopings of 10¹⁷ to 10²¹ per cm³ that give the coefficient the carriers' own sign, and leave the Fermi level within 0.5 eV of the gap. At 300 K its coefficient is under 100 μV/K in size, so the carriers' own conduction of heat would leave a poor thermoelectric."]}, "run_times": {"this_property": ["r²SCAN+SOC single point with band energies, 3 runs (18 atoms, 36 k-points): from 36 s (bands at 52 k-points) to 2.4 min (bands at 208 k-points) on 16 vCPUs (AMD EPYC), summing to 3.9 min.", "r²SCAN+SOC single point with band energies, 2 runs (18 atoms, 36 k-points, bands at 213 k-points): 2.9 to 3.3 min each on 16 vCPUs (Intel Xeon).", "BoltzTraP2, band interpolation and Boltzmann transport, 3 runs (18 atoms, 16 bands): from 18 s (435 irreducible k-points) to 27 s (716 irreducible k-points) on 4 vCPUs (AMD EPYC), summing to 65 s.", "BoltzTraP2, band interpolation and search for valleys (18 atoms, 16 bands, 296 irreducible k-points): 4 s on 4 vCPUs (AMD EPYC).", "Together these used 2.8 vCPU-hours."]}}